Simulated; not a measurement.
{"formula": "CdSiAsP", "space_group": "I2_12_12_1", "property": "Pockels effect", "method": {"name": "r²SCAN perturbation theory for χ⁽²⁾, the Raman tensors, the Born charges and the vibrations at Γ, in a clamped cell at 0 K and at low optical frequency", "program": "The DFT code, with our own scripts for combining those by Veithen, Gonze and Ghosez's formula", "known_error": "In our tests on three crystals whose gaps in r²SCAN are under 1.5 eV, CdSe's r was 0.9 times the measured one, GaAs's 1.4 times, and CuCl's had the wrong sign."}, "notes": ["r is in Voigt's notation, with x, y and z along a, b and c. Symmetry gives the entries that aren't listed, and all change sign in the inverted crystal.", "Each largest value is over all polarisations of the light and directions of the field. The field's sense, which isn't given, is the one that makes r positive, and its parts' signs follow that.", "A field E changes the refractive index n by −n³rE/2.", "The remaining notes are on the crystal's structure and ground state.", "The gap in r²SCAN is typically 20 to 30% too narrow, by our tests."], "caution": "Some of these results are doubtful; see the notes after them.", "structure": {"cell": {"a": 5.765, "b": 5.845, "c": 10.705}, "sites": [["Cd", "4c", 0, 0.25, 0.1172], ["Si", "4c", 0, 0.25, 0.6209], ["As", "4a", 0.2882, 0, 0.25], ["P", "4b", 0.25, 0.5486, 0]], "relaxed_in": "r²SCAN", "starting_structure": "a calculated one, made by putting other elements into a structure from the Materials Project or the Crystallography Open Database and relaxing it with the learned potential PET-OMat"}, "values": {"largest_r_pm_per_V": 4.09, "largest_n3r_pm_per_V": 138, "largest_n3r_over_the_permittivity_along_the_field_pm_per_V": 10.7, "of_the_largest_r": {"light_polarised": "at θ = 55° from z and φ = 46° from x", "field": "at θ = 53° from z and φ = 43° from x", "electrons_part_pm_per_V": 4.13, "ions_part_pm_per_V": -0.04, "clamped_permittivity_along_the_field": 12.9, "vibrations_that_give_most": [{"frequency_cm-1": 94, "part_pm_per_V": 0.12, "kinetic_energy": "41% on Cd, 29% on As and 22% on Si"}, {"frequency_cm-1": 121, "part_pm_per_V": -0.09, "kinetic_energy": "51% on As, 33% on Cd and 16% on Si"}, {"frequency_cm-1": 144, "part_pm_per_V": -0.09, "kinetic_energy": "47% on Cd, 23% on Si and 21% on P"}]}, "r_pm_per_V": {"r63": 3.61, "r41": 3.57, "r52": 3.45}, "electrons_parts_pm_per_V": {"r63": 3.53, "r41": 3.59, "r52": 3.61}, "ions_parts_pm_per_V": {"r63": 0.08, "r41": -0.02, "r52": -0.17}, "refractive_indices_for_light_polarised": {"along a": 3.234, "along b": 3.244, "along c": 3.209}}, "ground_state": {"method": "r²SCAN", "program": "dft", "energy_above_hull_meV_per_atom": 6, "magnetic_order": "none"}, "notes_on_the_results": {"notes": ["The electrons' response keeps r²SCAN's own gap, which is about 1.5 eV on its k-mesh, though a mesh can miss the band edges. The cell is clamped, as above its acoustic resonances, so the part that a piezoelectric strain adds is left out.", "The product n³r is largest for about the same light and field as r.", "The ratio of n³r to the clamped permittivity along the field is largest for about the same light and field as r.", "The k-points, the basis and the real-space grids leave an error of up to about 32% of the largest entry of χ⁽²⁾ or of the Raman tensors. That is the program's own bound, whose part from the k-points was 2 to 25 times the true error in our tests."]}, "run_times": {"this_property": ["r²SCAN DFPT Raman tensors and χ⁽²⁾ with their ground state, 2 runs (8 atoms, 8×8×8 non-uniform k-mesh for the field's response in a reduced basis): 14 min (6×6×6 k-mesh) and 17 min (4×4×4 k-mesh) on 16 vCPUs.", "r²SCAN DFPT Γ-point phonons, permittivity and Born charges with their ground state (8 atoms, 128 k-points, 960-point non-uniform k-mesh for the field's response in a reduced basis): 6.5 min on 16 vCPUs (AMD EPYC).", "Together these used 10 vCPU-hours."]}}